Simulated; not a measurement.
{"formula": "CoMnO3", "space_group": "R-3", "property": "surface energy and band edges", "of": {"face": "(0 0 0 1)", "termination": "Co, with 3 O at 0.85 Å beneath it as cut"}, "method": {"name": "r²SCAN+U (U = 2.3 eV on Co and 1.7 eV on Mn) on a slab, with HSE06 for the band edges that are marked so", "program": "dft", "known_error": "Magnets with a gap are untested, and on ten faces of other crystals ionisation energies were on average 0.8 eV too low in r²SCAN and 0.4 eV off in HSE06, and up to 1.7 and 1.1 too low. No slab in those tests had a U."}, "notes": ["The slab was started in the crystal's magnetic order, and no other was tried at the face.", "The moments are sizes, for each element's outermost atoms, however deep those lie. Each is within a sphere whose radius is about 0.4 of its atom's shortest bond, so a change in that bond at the face changes the value by that alone.", "The cut breaks 28.4 Co–O (2.21 Å) bonds per nm², for the two new faces together.", "In the slab's middle, the orbitals that have a U started from the crystal's own filling. Near its faces they went on from a thinner slab's, which had started from that too. The free atoms were slightly shaken. The outer ions' other fillings weren't searched, and one may lie lower.", "The slab is bare and stoichiometric. A learned potential (PET-OMat) chose its cut and starting positions, from which r²SCAN+U relaxed it, with its middle held. A reconstruction may have been missed.", "The remaining notes are on the crystal's structure and ground state.", "In our tests on oxides, the gap in r²SCAN with a U missed measured ones by 0.5 eV on average, and was about as often too wide as too narrow.", "r²SCAN+U can choose the wrong magnetic order, or give one to a crystal that really has none."], "caution": "Some of these results are doubtful; see the notes after them.", "structure": {"cell": {"a": 4.942, "c": 13.746}, "sites": [["Co", "6c", 0, 0, 0.139], ["Mn", "6c", 0, 0, 0.3421], ["O", "18f", 0.0167, 0.3729, 0.9229]], "relaxed_in": "r²SCAN+U (U = 2.3 eV on Co and 1.7 eV on Mn)", "starting_structure": "a calculated one from the Materials Project", "slab": {"atoms": 50, "thickness_A": 22.9, "surface_cell": {"a": 4.94, "b": 4.94, "gamma": 120.0}}}, "values": {"surface_energy_J_per_m2": 0.92, "ionisation_energy_eV": 5.28, "electron_affinity_eV": 3.78, "ionisation_energy_hse06_eV": 5.66, "electron_affinity_hse06_eV": 3.35, "gap_at_face_eV": 1.51, "tensile_surface_stress_averaged_over_directions_N_per_m": -1.1, "outer_atoms_move_out_from_slab_middle_A": {"Co": -0.46}, "moment_within_spheres_of_topmost_atoms_μB": {"Co": 2.4, "Mn": 2.55}, "their_moment_within_spheres_in_the_crystal_μB": {"Co": 2.55, "Mn": 2.58}}, "ground_state": {"method": "r²SCAN+U", "program": "dft", "energy_above_hull_meV_per_atom": 0, "magnetic_order": "ferrimagnetic"}, "notes_on_the_results": {"notes": ["In HSE06 the crystal and the slab may have their open shells in different states, so its band edges are less sure."]}, "run_times": {"this_property": ["The learned potential PET-OMat, first guess at the structure, which DFT may not use (10 atoms): 8 s on 4 vCPUs (AMD EPYC).", "The learned potential PET-OMat, screening and relaxations of candidate slabs, 3 runs (at most 96 atoms): from 70 s (1 face) to 5.1 min (14 faces) on 16 vCPUs (AMD EPYC), summing to 8.0 min.", "r²SCAN+U relaxation in a fixed cell, 10 runs (spin-polarised): from 19 s (10 atoms, 135 k-points, 5 steps) to 5.3 min (60 atoms, 12 k-points, cell with vacuum, 6 steps) on 16 vCPUs, summing to 19 min.", "r²SCAN+U single point, 4 runs (10 atoms, spin-polarised): from 16 s (135 k-points) to 45 s (360 k-points) on 4 vCPUs (AMD EPYC), summing to 98 s.", "r²SCAN+U single point, 9 runs (spin-polarised, cell with vacuum): from 19 s (30 atoms, 9 k-points) to 2.3 min (50 atoms, 36 k-points) on 16 vCPUs, summing to 9.7 min.", "r²SCAN+U single point with band energies, 3 runs (spin-polarised, cell with vacuum): from 2.8 min (50 atoms, 25 k-points, bands at 38 k-points) to 3.5 min (50 atoms, 36 k-points, bands at 38 k-points) on 16 vCPUs (AMD EPYC), summing to 9.3 min.", "r²SCAN+U single point with band energies (10 atoms, 81 k-points, bands at 1 k-point, spin-polarised): 8 s on 4 vCPUs (AMD EPYC).", "HSE06 single point with band energies (10 atoms, 81 k-points, bands at 3 k-points, spin-polarised): 25 s on 16 vCPUs (AMD EPYC).", "HSE06 single point, with its SCF unconverged, 2 runs (spin-polarised, cell with vacuum): 3.1 min (30 atoms, 9 k-points) and 6.3 min (40 atoms, 6 k-points) on 16 vCPUs (AMD EPYC).", "HSE06 single point, 3 runs (spin-polarised, cell with vacuum): from 20 min (30 atoms, 9 k-points) to 87 min (40 atoms, 6 k-points) on 16 vCPUs (AMD EPYC), summing to 2.4 h.", "Together these used 54 vCPU-hours.", "These runs were for 3 cuts of its faces together."]}}